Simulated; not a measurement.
{"formula": "Ca8N", "space_group": "Fm-3m", "property": "Bader charges", "method": {"name": "r²SCAN, with Bader's analysis of the density", "program": "our DFT code", "known_error": "In our tests on over 100 crystals, our DFT code's and VASP's mean charges of an element differed by 0.01 e in the median, and by about 0.3 e at most, in perchlorates, where our DFT code's match a calculation with all the electrons."}, "notes": ["Sites are numbered by element in the order of the structure's list, and are given only where an element's atoms differ by 0.05 e or more.", "A Bader charge is not an oxidation state: in a salt it's usually smaller, and in an alloy it also counts how the atoms share the space.", "Our own script averages the atoms' charges, and gives any maximum of the density on a bond between two like atoms of a non-metal or metalloid to those atoms."], "caution": "Some of these results are doubtful; see the notes after them.", "structure": {"cell": {"a": 10.872}, "sites": [["Ca", "8c", 0.25, 0.25, 0.25], ["Ca", "24e", 0.2289, 0, 0], ["N", "4a", 0, 0, 0]], "relaxed_in": "r²SCAN", "starting_structure": "a calculated one, made by putting other elements into a structure from the Materials Project or the Crystallography Open Database and relaxing it with the learned potential PET-OMat"}, "values": {"mean_charges_e": null}, "ground_state": {"method": "r²SCAN", "program": "our DFT code", "energy_above_hull_meV_per_atom": 51, "magnetic_order": "ferromagnetic"}, "notes_on_the_results": {"notes": ["A run for this analysis departs from the ground state's: a moment differs by 0.91 μB. So one of the two isn't converged, or they are in different states. For that reason its figures, which follow, don't count as the crystal's values.", "Bader charges, in e, as each element's mean: Ca +0.27 and N −2.16.", "Where an element's atoms differ, their charges by site are: Ca1 −1.99 and Ca2 +1.03.", "The atoms' regions have mean volumes, in Å³, of: Ca 37.2 and N 23.6.", "The remaining notes are on the crystal's structure and ground state.", "The crystal's relaxation moved far from the starting structure.", "The crystal's relaxation began in space group I4/mmm with 9 atoms in the primitive cell, and ended within 0.03 Å of the higher symmetry of space group Fm-3m.", "DFT often gives a metal weak moments that the real one lacks, so this one's may not be real."]}, "run_times": {"this_property": ["Our DFT code, r²SCAN single point with Bader charges, 2 runs (9 atoms, 7×7×7 k-mesh, spin-polarised): 30 to 31 s each on 16 vCPUs (AMD EPYC)."]}}